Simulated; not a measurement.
{"formula": "CsLuW2O8", "space_group": "P2/c", "property": "electronic permittivity and Born charges", "method": {"name": "HSE06 perturbation theory, with the ions held, on the structure from r²SCAN", "program": "dft", "known_error": "In our tests of HSE06 on 19 crystals without moments, the electronic permittivity was typically 2% from the measured one, and at worst 35% too low."}, "notes": ["The indices and the reflectance, at normal incidence, hold well below the gap and above the vibrations, and the polarisability is by Clausius and Mossotti's relation. A single permittivity is a mean over directions, and the single index and the reflectance follow from the mean electronic permittivity. The principal indices are listed lowest first, and the birefringence is their spread.", "Tensors have x along a and y in the plane of a and b, and a Born tensor is that of the atom at its site's listed position, with a row for each direction of the field. An element's sites are numbered in the structure's order.", "The structure's stability wasn't tested in HSE06.", "The values leave out spin–orbit coupling.", "The remaining notes are on the crystal's structure and ground state.", "In a wide-gap oxide of Ti, V, Nb, Ta, Mo or W, the gap in r²SCAN is typically 0 to 15% below the measured edge of absorption, by our tests."], "structure": {"cell": {"a": 9.58, "b": 5.103, "c": 7.36, "beta": 95.17}, "sites": [["Cs", "2e", 0, 0.0868, 0.25], ["Lu", "2f", 0.5, 0.0211, 0.25], ["W", "4g", 0.3121, 0.482, 0.4987], ["O", "4g", 0.145, 0.3913, 0.9573], ["O", "4g", 0.2959, 0.183, 0.6224], ["O", "4g", 0.3346, 0.3442, 0.2662], ["O", "4g", 0.4496, 0.2535, 0.9754]], "relaxed_in": "r²SCAN", "starting_structure": "a measured one from the Crystallography Open Database"}, "values": {"electronic_permittivity": 3.54, "refractive_index": 1.88, "principal_refractive_indices": [1.814, 1.863, 1.961], "birefringence": 0.148, "reflectance_below_the_gap": 0.093, "electronic_polarisability_Å3_per_formula_unit": 19.6, "electronic_permittivity_tensor": [[3.32, 0, -0.12], [0, 3.47, 0], [-0.12, 0, 3.82]], "born_charges_e": [{"site": "Cs", "mean": 1.51, "tensor": [[1.86, 0, -0.02], [0, 1.49, 0], [-0.05, 0, 1.19]]}, {"site": "Lu", "mean": 3.9, "tensor": [[2.67, 0, -0.05], [0, 5.05, 0], [0.22, 0, 3.97]]}, {"site": "W", "mean": 5.38, "tensor": [[4.59, -0.19, -0.58], [0.34, 4.58, 0.09], [-0.67, 0.8, 6.96]]}, {"site": "O1", "mean": -1.57, "tensor": [[-2.57, -0.84, -0.32], [-0.81, -1.06, 0.03], [-0.22, 0.1, -1.08]]}, {"site": "O2", "mean": -1.8, "tensor": [[-1.0, -0.03, 0.04], [0.1, -2.51, 0.95], [-0.12, 0.98, -1.88]]}, {"site": "O3", "mean": -2.45, "tensor": [[-1.2, 0.35, 0.59], [0.46, -1.62, -0.38], [0.77, -0.37, -4.53]]}, {"site": "O4", "mean": -2.27, "tensor": [[-2.09, 0.84, 0.31], [1.03, -2.66, -0.03], [0.16, -0.22, -2.06]]}]}, "ground_state": {"method": "r²SCAN", "program": "dft", "energy_above_hull_meV_per_atom": 0, "magnetic_order": "none"}, "run_times": {"this_property": ["HSE06 single point (24 atoms, 12 k-points): 28 s on 16 vCPUs (Intel Xeon).", "HSE06 DFPT permittivity and Born charges with their ground state (24 atoms, 12 k-points, further k-points of its own for the field's response): 97 s on 16 vCPUs (AMD EPYC).", "Together these used 33 vCPU-minutes."]}}